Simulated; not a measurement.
{"material": "amorphous SiO₂/largely crystalline HfO₂ with an oxide layer of 50% Ta and 50% V", "family": "dipole layers between amorphous silica and largely crystalline hafnia", "design": {"dopant": "Ta", "codopant": "V", "share": 50}, "added_cations_1e14_per_cm2": {"Ta": 3.63, "V": 3.63}, "method": "Learned potentials made this structure. NEP89 quenched the two films, and PET-MAD relaxed them, and then, with every mass set to 25 u, melted the middle of the stack at 5000 K, held it at 3200 K for 4.5 ps, cooled it to 1400 K in 9 ps and then to 100 K, and relaxed it. r²SCAN at 500 eV (PAW, Γ point, dipole correction) then relaxed it for up to 12 steps, towards 0.12 eV/Å. Atoms tagged 0 stayed where the potentials put them, and those tagged 2 moved as one body. The undoped stacks' and crystalline oxides' values were calculated beforehand in the DFT code, with the same PAW files. A threshold shift is the vacuum step of a blank, which is the same stack with a layer of HfO₂, less this stack's.", "check_against_measurements": "This method missed its check: for six elements, differences between mean shifts were 0.32 V off, where 0.25 was allowed and predicting no change gives 0.44. That supports a large change's direction, and not its size. The other quantities are unchecked. No measured shift was compared for V.", "limits": "There is no silicon channel, gate metal or fixed charge, and the layer was put at the interface by hand. The potentials have no explicit long-range electrostatics. PET-MAD's energies favour large dipoles more than r²SCAN's do, so it probably exaggerates differences between layers. The slab's free faces can set its gap. The melt's height is fixed by an assumed volume for each oxide, which the added thickness mostly repeats.", "note": "This is one small glass. Its step scatters from glass to glass by 0.6 to 1.2 V, depending on the layer, so only the mean of many is a prediction. A state's shares are as the DFT code divides it among the atoms, and another division would give other shares.", "zero_of_the_shifts": "The blank only adds HfO₂ to HfO₂, which should shift nothing, yet its vacuum step lies 0.26 ± 0.05 V from that of the stack with no layer, for an unknown cause. So the zero of these shifts is unsure by about that much, and those from the blank were mostly more negative than the measured ones.", "threshold_shift_of_all_cells_V": {"mean": -0.324, "standard_error": 0.056, "cells": 124, "mean_from_the_stack_with_no_layer": -0.07}, "r2SCAN": {"vacuum_step_hafnia_less_silica_eV": -0.506, "slab_gap_eV": 2.431, "highest_filled_state_shares": {"O": 0.95, "Si": 0.0, "Hf": 0.05, "V": 0.0, "Ta": 0.0}, "lowest_empty_state_shares": {"O": 0.27, "Si": 0.0, "Hf": 0.02, "V": 0.68, "Ta": 0.03}, "threshold_shift_V": -0.469, "largest_force_left_eV_per_angstrom": 0.101, "dopants": {"Ta": {"effective_coordination_number": 4.43, "oxygen_bond_angstrom": 1.902, "share_of_its_oxygens_on_Si": 0.29, "share_of_its_oxygens_on_Hf": 0.41}, "V": {"effective_coordination_number": 3.63, "oxygen_bond_angstrom": 1.702, "share_of_its_oxygens_on_Si": 0.13, "share_of_its_oxygens_on_Hf": 0.47}}, "Si_O_Si_bridges": 44, "oxygens_on_one_Si": 8, "O_O_bonds": 0}, "structure_from_the_learned_potentials": {"cell_angstrom": [10.5, 10.5, 30.0], "elements": "O O O O O O Si O Si Si Si O O O O O Si Si Si O O O O O O Si Si Si O O O Si O O O O Si O O O O Si O O O O Si Si O O Si Si O O Si O O O O O Si Si Si Si O O O Si O O O Si O O Hf O O Hf O Hf O O O Hf O Hf O O O O Hf O Hf Hf Hf Hf O O O O O O Hf O O O Hf O Hf O O O O Hf O O Hf Hf O O O Hf O O Hf O Hf O O O Hf Hf O O O Hf Hf O O O O Hf O O V O O O O O Ta O Ta O O O V O O V O O V O Ta O O O Ta O O O", "tags": "1011100110110100010100100110001000010111100100001000111100111110010101012111221222212211122121112112112221111211222212122112211221112212211122211111111111111111111111111111", "positions_angstrom": [[7.83, 2.457, 10.124], [5.072, 6.774, 6.521], [4.632, 6.922, 10.078], [8.127, 4.395, 11.898], [0.577, 8.585, 12.405], [7.881, 7.636, 6.183], [1.552, 8.604, 6.526], [6.847, 8.334, 10.928], [3.324, 5.86, 9.743], [4.148, 9.952, 6.358], [7.52, 9.79, 11.163], [1.181, 6.327, 13.344], [2.979, 3.093, 6.428], [3.247, 2.372, 12.172], [3.766, 5.393, 8.25], [9.77, 1.144, 8.615], [4.413, 2.364, 6.659], [5.319, 10.351, 13.392], [8.202, 1.289, 9.019], [3.552, 4.571, 10.702], [1.189, 4.68, 8.01], [5.832, 3.13, 6.351], [1.341, 0.52, 11.969], [2.469, 7.542, 7.39], [9.342, 5.638, 5.462], [10.363, 7.274, 13.014], [2.951, 0.803, 11.846], [9.357, 4.074, 5.909], [6.7, 7.83, 8.375], [0.802, 9.751, 7.389], [1.696, 6.282, 9.772], [0.252, 5.694, 8.871], [4.373, 0.968, 5.811], [9.897, 6.681, 7.87], [2.63, 5.498, 5.927], [7.238, 6.003, 10.148], [3.447, 0.871, 8.812], [7.907, 2.107, 12.809], [0.514, 9.779, 9.93], [5.722, 3.291, 11.683], [9.303, 6.707, 11.925], [7.42, 2.819, 6.631], [1.883, 1.278, 8.629], [3.886, 4.691, 13.21], [0.444, 3.66, 5.821], [4.423, 2.023, 8.248], [1.805, 4.212, 6.553], [0.62, 0.262, 8.629], [6.485, 10.385, 12.263], [3.784, 10.035, 7.951], [9.432, 7.019, 6.33], [6.34, 7.835, 6.797], [3.803, 10.281, 12.793], [9.747, 5.1, 9.949], [6.253, 7.27, 9.853], [3.98, 7.279, 14.693], [8.34, 2.939, 5.223], [7.462, 1.465, 7.564], [5.589, 9.222, 14.521], [3.607, 0.547, 10.377], [4.155, 3.687, 11.914], [8.584, 5.609, 10.966], [5.231, 7.985, 15.564], [3.541, 6.37, 6.976], [8.438, 3.956, 7.307], [7.539, 10.473, 9.691], [2.795, 9.296, 5.653], [7.343, 3.018, 11.59], [5.598, 9.187, 6.233], [9.071, 9.981, 11.685], [0.24, 7.899, 5.786], [0.216, 9.889, 11.525], [7.767, 3.127, 22.759], [1.157, 1.614, 20.253], [2.27, 6.656, 20.661], [8.95, 4.934, 21.117], [7.766, 10.128, 22.759], [3.928, 1.374, 23.256], [2.356, 5.266, 15.749], [1.263, 6.622, 24.351], [7.81, 1.376, 24.716], [10.295, 6.624, 22.957], [10.294, 3.124, 22.959], [7.606, 3.18, 20.57], [2.558, 4.873, 24.727], [1.263, 3.122, 24.352], [2.826, 1.692, 17.475], [2.238, 9.85, 16.282], [0.837, 10.024, 18.971], [7.81, 4.875, 24.714], [6.518, 3.122, 24.346], [1.125, 8.418, 20.908], [9.18, 4.874, 23.244], [2.496, 3.028, 20.703], [4.908, 5.037, 19.462], [7.364, 10.222, 20.659], [0.117, 1.373, 24.772], [3.698, 4.911, 21.167], [4.833, 8.457, 17.027], [5.371, 1.372, 24.777], [1.519, 2.806, 15.48], [6.51, 1.55, 20.59], [1.264, 10.122, 24.352], [0.116, 4.874, 24.773], [2.517, 6.626, 22.77], [6.388, 4.884, 20.874], [10.195, 4.981, 19.417], [1.202, 4.692, 20.688], [2.325, 10.126, 20.642], [10.293, 10.123, 22.96], [8.963, 1.252, 21.082], [3.664, 8.485, 21.032], [5.041, 10.123, 22.964], [6.517, 6.622, 24.345], [2.558, 1.376, 24.728], [5.37, 8.372, 24.777], [4.877, 8.376, 19.101], [9.18, 1.373, 23.244], [0.807, 3.975, 17.661], [2.515, 3.128, 22.768], [7.768, 6.627, 22.759], [7.508, 6.675, 20.64], [6.325, 8.38, 20.666], [2.558, 8.375, 24.726], [3.93, 8.373, 23.254], [7.445, 1.053, 15.377], [2.948, 3.712, 17.047], [5.37, 4.873, 24.777], [7.81, 8.374, 24.713], [9.345, 3.056, 15.386], [10.162, 8.279, 19.431], [9.896, 1.158, 19.229], [0.116, 8.372, 24.774], [5.041, 3.123, 22.964], [9.541, 7.498, 14.405], [6.517, 10.122, 24.346], [9.181, 8.373, 23.243], [0.922, 6.643, 19.135], [6.737, 4.028, 18.539], [8.904, 8.297, 21.134], [5.042, 6.622, 22.962], [3.928, 4.872, 23.255], [2.515, 10.129, 22.77], [3.684, 6.663, 19.23], [2.134, 0.151, 17.633], [6.598, 3.717, 15.688], [9.299, 3.158, 19.316], [0.289, 1.272, 17.262], [3.323, 9.862, 18.858], [7.722, 9.11, 16.465], [2.836, 5.922, 14.175], [8.766, 9.9, 19.174], [8.713, 7.53, 16.124], [5.457, 1.248, 16.84], [8.906, 6.594, 19.215], [4.666, 4.988, 17.226], [5.57, 2.256, 15.466], [9.812, 0.649, 14.206], [3.471, 3.613, 19.012], [0.229, 2.799, 16.447], [6.446, 6.867, 15.715], [4.115, 3.033, 15.511], [8.667, 1.728, 14.372], [8.444, 5.733, 16.735], [7.075, 0.208, 17.292], [10.013, 8.024, 17.241], [6.209, 6.599, 18.773], [8.195, 1.458, 17.915], [6.597, 5.112, 16.998], [6.172, 10.043, 18.816], [5.353, 1.377, 13.985], [3.545, 1.319, 21.165]]}, "structure_after_r2SCAN": {"cell_angstrom": [10.5, 10.5, 30.0], "elements": "O O O O O O Si O Si Si Si O O O O O Si Si Si O O O O O O Si Si Si O O O Si O O O O Si O O O O Si O O O O Si Si O O Si Si O O Si O O O O O Si Si Si Si O O O Si O O O Si O O Hf O O Hf O Hf O O O Hf O Hf O O O O Hf O Hf Hf Hf Hf O O O O O O Hf O O O Hf O Hf O O O O Hf O O Hf Hf O O O Hf O O Hf O Hf O O O Hf Hf O O O Hf Hf O O O O Hf O O V O O O O O Ta O Ta O O O V O O V O O V O Ta O O O Ta O O O", "tags": "1011100110110100010100100110001000010111100100001000111100111110010101012111221222212211122121112112112221111211222212122112211221112212211122211111111111111111111111111111", "positions_angstrom": [[7.816, 2.47, 10.085], [5.072, 6.774, 6.521], [4.63, 6.928, 10.066], [8.12, 4.393, 11.874], [0.594, 8.581, 12.355], [7.881, 7.636, 6.183], [1.552, 8.604, 6.526], [6.871, 8.309, 10.917], [3.32, 5.865, 9.741], [4.148, 9.952, 6.358], [7.526, 9.776, 11.129], [1.196, 6.305, 13.236], [2.979, 3.093, 6.428], [3.238, 2.375, 12.132], [3.766, 5.393, 8.25], [9.77, 1.144, 8.615], [4.413, 2.364, 6.659], [5.328, 10.367, 13.322], [8.202, 1.289, 9.019], [3.547, 4.574, 10.686], [1.189, 4.68, 8.01], [5.832, 3.13, 6.351], [1.335, 0.532, 11.937], [2.469, 7.542, 7.39], [9.342, 5.638, 5.462], [10.388, 7.252, 12.927], [2.945, 0.804, 11.832], [9.357, 4.074, 5.909], [6.7, 7.83, 8.375], [0.802, 9.751, 7.389], [1.688, 6.287, 9.758], [0.252, 5.694, 8.871], [4.373, 0.968, 5.811], [9.897, 6.681, 7.87], [2.63, 5.498, 5.927], [7.233, 5.984, 10.111], [3.447, 0.871, 8.812], [7.915, 2.073, 12.728], [0.514, 9.772, 9.916], [5.718, 3.285, 11.632], [9.334, 6.706, 11.819], [7.42, 2.819, 6.631], [1.883, 1.278, 8.629], [3.924, 4.675, 13.187], [0.444, 3.66, 5.821], [4.423, 2.023, 8.248], [1.805, 4.212, 6.553], [0.62, 0.262, 8.629], [6.452, 10.406, 12.155], [3.784, 10.035, 7.951], [9.432, 7.019, 6.33], [6.34, 7.835, 6.797], [3.794, 10.287, 12.776], [9.733, 5.05, 9.902], [6.254, 7.259, 9.848], [4.026, 7.282, 14.57], [8.34, 2.939, 5.223], [7.462, 1.465, 7.564], [5.641, 9.214, 14.404], [3.612, 0.535, 10.367], [4.157, 3.682, 11.894], [8.583, 5.587, 10.921], [5.26, 7.997, 15.447], [3.541, 6.37, 6.976], [8.438, 3.956, 7.307], [7.559, 10.453, 9.656], [2.795, 9.296, 5.653], [7.334, 3.018, 11.557], [5.598, 9.187, 6.233], [9.07, 9.971, 11.664], [0.24, 7.899, 5.786], [0.216, 9.895, 11.51], [7.679, 3.214, 22.594], [1.106, 1.702, 20.053], [2.206, 6.75, 20.499], [8.874, 5.039, 20.947], [7.678, 10.215, 22.594], [3.84, 1.46, 23.091], [2.365, 5.324, 15.674], [1.175, 6.709, 24.186], [7.723, 1.462, 24.551], [10.207, 6.711, 22.792], [10.206, 3.211, 22.794], [7.529, 3.27, 20.412], [2.47, 4.96, 24.562], [1.175, 3.209, 24.186], [2.805, 1.706, 17.288], [2.124, 9.85, 16.139], [0.739, 10.107, 18.803], [7.722, 4.962, 24.549], [6.43, 3.209, 24.181], [1.043, 8.51, 20.746], [9.092, 4.96, 23.078], [2.424, 3.108, 20.545], [4.838, 5.112, 19.321], [7.296, 10.272, 20.51], [0.029, 1.46, 24.607], [3.615, 4.999, 20.998], [4.813, 8.481, 16.889], [5.283, 1.459, 24.612], [1.54, 2.886, 15.32], [6.478, 1.619, 20.471], [1.176, 10.209, 24.187], [0.028, 4.961, 24.608], [2.429, 6.713, 22.605], [6.307, 4.962, 20.743], [10.129, 5.072, 19.247], [1.134, 4.772, 20.5], [2.244, 10.216, 20.483], [10.205, 10.209, 22.795], [8.928, 1.248, 20.892], [3.578, 8.564, 20.871], [4.953, 10.21, 22.799], [6.429, 6.708, 24.18], [2.47, 1.463, 24.563], [5.282, 8.458, 24.612], [4.81, 8.453, 18.948], [9.093, 1.46, 23.079], [0.771, 4.031, 17.51], [2.428, 3.214, 22.603], [7.68, 6.714, 22.594], [7.431, 6.748, 20.483], [6.235, 8.436, 20.522], [2.47, 8.462, 24.56], [3.842, 8.459, 23.089], [7.502, 1.031, 15.31], [2.956, 3.728, 16.904], [5.282, 4.959, 24.612], [7.722, 8.461, 24.548], [9.351, 3.113, 15.207], [10.099, 8.364, 19.261], [9.825, 1.261, 19.057], [0.028, 8.458, 24.608], [4.953, 3.21, 22.799], [9.533, 7.466, 14.29], [6.43, 10.208, 24.181], [9.093, 8.46, 23.078], [0.857, 6.743, 18.981], [6.708, 4.052, 18.449], [8.805, 8.462, 20.937], [4.954, 6.709, 22.797], [3.84, 4.959, 23.09], [2.428, 10.216, 22.604], [3.626, 6.735, 19.072], [2.054, 0.193, 17.469], [6.632, 3.71, 15.608], [9.27, 3.244, 19.216], [0.284, 1.346, 17.09], [3.224, 9.894, 18.695], [7.695, 9.093, 16.349], [2.856, 5.939, 14.089], [8.615, 9.986, 18.859], [8.7, 7.516, 16.001], [5.52, 1.228, 16.766], [8.838, 6.698, 19.065], [4.666, 5.021, 17.085], [5.614, 2.236, 15.415], [9.862, 0.661, 14.114], [3.448, 3.645, 18.864], [0.233, 2.873, 16.275], [6.472, 6.875, 15.604], [4.158, 3.03, 15.43], [8.693, 1.718, 14.289], [8.455, 5.731, 16.667], [7.187, 0.2, 17.259], [9.996, 8.069, 17.094], [6.167, 6.639, 18.638], [8.2, 1.624, 17.735], [6.598, 5.119, 16.901], [6.09, 10.128, 18.705], [5.399, 1.382, 13.913], [3.464, 1.396, 20.999]]}, "run_times": ["melt and quench of 2 cells with the learned potential PET-MAD, 64 runs (172 atoms): 1,992 to 7,139 s each on 4 vCPUs (AMD EPYC, Intel Xeon).", "r²SCAN relaxation, 128 runs (172 atoms): 123 to 1,000 s each on 16 vCPUs (AMD EPYC, Intel Xeon).", "HSE06 single point, 4 runs (172 atoms): 624 to 1,039 s each on 16 vCPUs (AMD EPYC, Intel Xeon)."]}